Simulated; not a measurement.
{"property": "XPS core-level shifts at a defect", "host": "monoclinic HfO₂", "formula": "HfO2", "space_group": "P2_1/c", "defect": "Al on a site of Hf next to Y on a site of Hf", "symbol": "Al_Hf–Y_Hf(-2)", "charge": -2, "series": ["Core-level shifts of Al in monoclinic HfO₂", "Core-level shifts of Y in monoclinic HfO₂", "Core-level shifts of the host's atoms around a guest on a site of Hf next to Y on a site of Hf in monoclinic HfO₂"], "method": "Every value is calculated by DFT, and not measured, in the plane-wave PAW program VASP 6.6.1. The cell has 144 sites, on a lattice from r²SCAN in our DFT code, with one mean-value k-point, a cutoff of 410 eV and the PAW files Al_GW, Hf_sv_GW, O and Y_sv. The start is the lowest state of this charge in an earlier search of many sites, shapes and spins, in r²SCAN and HSE06. Its relaxation is in the meta-GGA r²SCAN, as a closed shell. That state's bonds, charges and core levels are used to choose at most three atoms, within 5.5 Å of the defect. On that structure, r²SCAN, the screened hybrid HSE06 and the GGA PBEsol give each one's binding energy as the difference of two total energies (ΔSCF), without and with a whole core hole. Its electron leaves the cell, the valence electrons relax, and the atoms and the other core electrons are held. The hole has no spin, and there is no spin–orbit coupling. Such an energy holds a constant of the PAW file, so only its shift is given, from a reference in the same supercell. Our own code aligns each cell with the perfect one by its far atoms' core levels, and takes out the potential of a charged defect's images, as Kumagai and Oba's point charges (Phys. Rev. B 89, 195205) in the crystal's calculated static permittivity. Bader charges are from critic2, with the smooth valence density summed in the whole density's basins, so they can differ from all-electron ones. The warm-ups start from neutral atoms' density, which in a charged cell draws a harmless warning from VASP's mixer (BRMIX).", "definitions": "A positive shift is to a higher binding energy. It's that between two peaks of one sample, with one Fermi level, in the limit of few defects. A defect that moves the Fermi level also moves all the peaks together, which isn't counted. A charged defect's own potential is counted, with no screening by free carriers or by a nearby defect of the other sign. The initial-state part is from the Kohn–Sham core level in the ground state, and the screening part is the rest, which is negative where the electrons screen the hole better than at the reference. The final state is the one that an SCF with a closed shell reached, and there are no satellites, widths or intensities. Few atoms lie beside a dilute defect, so a shift doesn't show that its peak could be seen. A small v is a vacancy.", "lab_check": "This method missed its lab check, whose mark was a mean miss of 25%. On 36 shifts of a host's atom with one or two known bonds changed, r²SCAN's mean miss was 0.63 eV, or 56% of the measured shifts' mean size (59% in HSE06 and 52% in PBEsol). Of the 34 that were measured at 0.3 eV or more, it gave 33 the right sign and 1 almost no shift, but it gave the smaller shift of Si–H in silicon the wrong sign. All are lines of O, C, Si, Ge or As, so no metal's line was checked, and none was measured at a lone defect in a bulk crystal. They are of the same bond at a surface, at an interface or in a film, where its strain, screening and charge differ. Our shift was too large in 13 of the 14 where our defect was charged (mostly O–H), and too small in 15 of the 22 where it was neutral. On 6 shifts between two forms of a guest, mostly in heavily doped or implanted samples, r²SCAN's mean miss was 2.55 eV (89%), with every sign right. Most of that miss is from two shifts in SiO₂ between forms of opposite charge, which it made about 2.5 times too large.", "known_error": "In our tests in r²SCAN, a cell about twice as large moved 35 shifts at 16 charged defects by a mean 0.02 eV (1.5% of their mean size) and at most 0.08, and 12 shifts at 6 neutral ones by a mean 0.04 eV (6%) and at most 0.15, at a deep defect in silicon. A cutoff of 600 eV with harder PAW files for the light elements moved 20 shifts by a mean 0.01 eV (0.7%). Like atoms' core levels in the perfect cells differ by up to 0.04 eV, and mostly by under 0.01, so a shift of under 0.1 eV means little. Searching 61 defects again, with three times the random moves, found a lower state at 7 of their 183 stable charges (4%).", "notes": ["In our tests on a few gas molecules, the frozen core of this PAW file for Al put two Al 2p shifts a mean 0.15 eV (12%) off all-electron ΔSCF's in PySCF."], "lines": [{"line": "Al 2p", "atom": "Al1", "which": "the defect's own Al", "neighbours_in_r²SCAN": "6 O at 1.86 to 2.12 Å", "Bader_charge_in_r²SCAN_e": 2.52, "against": "the line of Al_Hf(-1) in the same crystal", "shift_eV": {"r²SCAN": -0.39, "HSE06": -0.4, "PBEsol": -0.37}, "agreement_between_methods": "The three methods agree on the sign. They span 0.03 eV, or 8% of their mean size.", "parts_in_r²SCAN_eV": {"initial_state": -0.41, "screening": 0.02}, "alignment_and_images_included_in_r²SCAN_eV": -0.21, "reference_sites_in_r²SCAN": [{"neighbours": "6 O at 1.85 to 2.12 Å", "Bader_charge_e": 2.52}]}, {"line": "Y 3d", "atom": "Y2", "which": "the defect's own Y", "neighbours_in_r²SCAN": "7 O at 2.16 to 2.42 Å", "Bader_charge_in_r²SCAN_e": 2.23, "against": "the line of Y_Hf(-1) in the same crystal", "shift_eV": {"r²SCAN": 0.06, "HSE06": 0.07, "PBEsol": 0.04}, "agreement_between_methods": "The three methods agree that it's within 0.1 eV of zero. They span 0.03 eV.", "parts_in_r²SCAN_eV": {"initial_state": 0.07, "screening": -0.01}, "alignment_and_images_included_in_r²SCAN_eV": -0.25, "reference_sites_in_r²SCAN": [{"neighbours": "7 O at 2.16 to 2.35 Å", "Bader_charge_e": 2.23}]}, {"line": "O 1s", "atom": "O4", "which": "the O whose bonds the defect changes most, or one of several such, which is on or near a site of its own, 1.9 Å from the nearest part of the defect", "neighbours_in_r²SCAN": "1 Al at 1.86 Å, 1 Hf at 2.07 Å and 1 Y at 2.24 Å", "Bader_charge_in_r²SCAN_e": -1.45, "against": "the line of O on the same kind of site in the perfect crystal", "shift_eV": {"r²SCAN": -0.96, "HSE06": -1.0, "PBEsol": -0.93}, "shift_from_the_mean_line_of_all_its_sites_eV": {"r²SCAN": -1.2, "HSE06": -1.26, "PBEsol": -1.17}, "agreement_between_methods": "The three methods agree on the sign. They span 0.07 eV, or 7% of their mean size.", "parts_in_r²SCAN_eV": {"initial_state": -1.11, "screening": 0.15}, "alignment_and_images_included_in_r²SCAN_eV": -0.48, "reference_sites_in_r²SCAN": [{"share": 0.5, "neighbours": "4 Hf at 2.14 to 2.25 Å", "Bader_charge_e": -1.35, "shift_from_the_mean_eV": 0.24}, {"is_this_atom's": true, "share": 0.5, "neighbours": "3 Hf at 2.04 to 2.14 Å", "Bader_charge_e": -1.29, "shift_from_the_mean_eV": -0.24}]}], "structure_in_r²SCAN": {"shape": "One Al lies on a 7-fold site of Hf, with 6 O at 1.86 to 2.12 Å. One Y lies on a 7-fold site of Hf, with 7 O at 2.16 to 2.42 Å. Those two atoms are 3.74 Å apart.", "largest_force_eV_per_Å": 0.02, "triplet_above_the_closed_shell_at_this_structure_and_k_point_eV": 4.63, "nearest_and_most_shifted_atoms": {"columns": "atom, x, y and z (Å from the defect's middle), Bader charge (e), and initial-state shift (eV; Al 2p, Hf 4f, O 1s and Y 3d) from its own site in the perfect crystal, or for one of the defect's own atoms from its reference", "rows": ["Al1 -1.320 -1.296 0.291 +2.52 -0.41", "Y2 1.320 1.296 -0.290 +2.23 +0.07", "O3 0.242 -2.291 0.430 -1.40 -0.61", "O4 -0.549 0.118 -0.635 -1.45 -1.11", "O5 -0.687 -0.554 1.974 -1.38 -0.55", "O6 -2.087 -2.472 -1.224 -1.43 -0.62", "O7 -2.463 -2.707 1.308 -1.41 -0.45", "O8 -2.949 -0.138 1.011 -1.42 -0.68", "O9 0.230 3.013 0.443 -1.31 -0.76", "O10 2.168 -0.156 1.174 -1.37 -0.56", "O11 0.613 2.073 -2.269 -1.31 -0.67", "O12 2.594 -0.216 -1.548 -1.36 -0.46", "O13 3.048 2.546 -1.349 -1.37 -0.62", "O14 2.610 2.488 1.375 -1.36 -0.57", "O15 -2.843 0.057 -1.754 -1.30 -1.21", "Hf16 1.026 -1.620 2.294 +2.64 -0.46", "Hf17 -1.066 0.906 -2.475 +2.62 -0.71"]}, "references": {"Al_Hf(-1)": "One Al lies on a 7-fold site of Hf, with 6 O at 1.85 to 2.12 Å.", "Y_Hf(-1)": "One Y lies on a 7-fold site of Hf, with 7 O at 2.16 to 2.35 Å."}, "primitive_cell_Å": ["5.1136 0.0000 -0.0068", "0.0000 5.1816 0.0000", "-0.8647 0.0000 5.2237"], "supercell_matrix": [[-1, 2, -1], [1, 2, 1], [2, -1, -1]], "nearest_image_Å": 12.4}, "run_times": ["r²SCAN relaxation in VASP, with core levels and a triplet's single point, 3 runs (144 atoms): 535 to 838 s each on 16 vCPUs (AMD EPYC).", "r²SCAN relaxation of the perfect cell in VASP, with core levels and Bader charges (144 atoms): 341 s on 16 vCPUs (AMD EPYC).", "r²SCAN single point in VASP, and its Bader charges in critic2, 4 runs (144 atoms): 180 to 524 s each on 16 vCPUs (AMD EPYC, Intel Xeon).", "r²SCAN single points without a core hole and with each, in VASP, from a semilocal warm-up, 4 runs (144 atoms): 285 to 1,135 s each on 16 vCPUs (AMD EPYC, Intel Xeon).", "HSE06 single point without a core hole, in VASP, from a semilocal warm-up, 4 runs (144 atoms): 1,096 to 1,991 s each on 16 vCPUs (AMD EPYC, Intel Xeon).", "HSE06 single point with a core hole, in VASP, from a semilocal warm-up, 7 runs (144 atoms): 1,254 to 2,015 s each on 16 vCPUs (AMD EPYC, Intel Xeon).", "PBEsol single points without a core hole and with each, in VASP, from a semilocal warm-up, 4 runs (144 atoms): 393 to 611 s each on 16 vCPUs (AMD EPYC).", "PBEsol single point without a core hole, in VASP, from a semilocal warm-up (144 atoms): 222 s on 16 vCPUs (AMD EPYC)."]}